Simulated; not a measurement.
{"formula": "Zr5Sb4", "space_group": "P6_3/mcm", "property": "plasma frequency and Fermi velocity", "method": {"name": "r²SCAN", "program": "The DFT code and BoltzTraP2 26.3.1", "known_error": "In our tests on 28 metals, its plasma frequencies missed the measured ones by 13% in the median and were mostly too high, most of all in the magnets Fe and FeSn, at 1.7 and 2.6 times the measured."}, "notes": ["BoltzTraP2 interpolated the bands from 768 irreducible k-points. The sums over the Fermi surface are at 300 K, without spin–orbit coupling. The plasma frequency is Drude's, unscreened. All electrons are taken to have one mean free path λ, which isn't calculated. Correlations that make electrons heavier are left out."], "structure": {"cell": {"a": 8.821, "c": 5.942}, "sites": [["Zr", "4d", "1/3", "2/3", 0], ["Zr", "6g", 0.2807, 0, 0.25], ["Sb", "2b", 0, 0, 0], ["Sb", "6g", 0.6105, 0, 0.25]], "relaxed_in": "r²SCAN", "starting_structure": "a calculated one from the Materials Project"}, "values": {"plasma_frequency_eV": 3.08, "rms_fermi_velocity_1e5_m_per_s": 3.2, "resistivity_times_mean_free_path_1e-16_ohm_m2": 19.4, "lowest_plasma_frequency_eV": 2.49, "highest_plasma_frequency_eV": 4.0, "resistivity_times_mean_free_path_along_best_axis_1e-16_ohm_m2": 12.8, "resistivity_times_mean_free_path_along_worst_axis_1e-16_ohm_m2": 26.3}, "ground_state": {"method": "r²SCAN", "program": "dft", "energy_above_hull_meV_per_atom": 49, "magnetic_order": "none"}, "notes_on_the_results": {"notes": ["The plasma frequency is 2.49 eV in the ab plane and 4.00 along c, with a root mean square of 3.08.", "The resistivity times λ is 26.3 × 10⁻¹⁶ Ω m² in the ab plane and 12.8 along c, with a harmonic mean of 19.4."]}, "run_times": {"this_property": ["r²SCAN single point with band energies, 9 runs (18 atoms, 175 k-points): from 11 s (bands at 30 k-points) to 69 s (bands at 768 k-points) on 16 vCPUs (AMD EPYC), summing to 4.7 min.", "BoltzTraP2, band interpolation and Boltzmann transport, 5 runs (18 atoms): from 3 s (8 bands, 30 irreducible k-points) to 9 s (9 bands, 768 irreducible k-points) on 4 vCPUs (AMD EPYC), summing to 23 s.", "Together these used 77 vCPU-minutes."]}}